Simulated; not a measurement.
{"formula": "YAgSn2", "space_group": "P4/mmm", "property": "plasma frequency and Fermi velocity", "method": {"name": "r²SCAN", "program": "The DFT code and BoltzTraP2 26.3.1", "known_error": "In our tests on 28 metals, its plasma frequencies missed the measured ones by 13% in the median and were mostly too high, most of all in the magnets Fe and FeSn, at 1.7 and 2.6 times the measured."}, "notes": ["BoltzTraP2 interpolated the bands from 1320 irreducible k-points. The sums over the Fermi surface are at 300 K, without spin–orbit coupling. The plasma frequency is Drude's, unscreened. All electrons are taken to have one mean free path λ, which isn't calculated. Correlations that make electrons heavier are left out.", "The remaining notes are on the crystal's structure and ground state.", "r²SCAN puts grey tin, the reference for Sn, about 0.1 eV per atom too far below white tin, the metal (against the real difference in Mehl et al., arXiv:2010.07168). So a metal's formation energy can be about 0.1 eV too high for each Sn atom, as our fit to measured intermetallics also finds, with a wide scatter. That changes its energy above the hull only where elemental Sn is a competing phase."], "structure": {"cell": {"a": 4.629, "c": 4.383}, "sites": [["Y", "1a", 0, 0, 0], ["Ag", "1c", 0.5, 0.5, 0], ["Sn", "2e", 0, 0.5, 0.5]], "relaxed_in": "r²SCAN", "starting_structure": "a calculated one from the Materials Project"}, "values": {"plasma_frequency_eV": 5.65, "rms_fermi_velocity_1e5_m_per_s": 8.26, "resistivity_times_mean_free_path_1e-16_ohm_m2": 13.6, "lowest_plasma_frequency_eV": 5.42, "highest_plasma_frequency_eV": 6.1, "resistivity_times_mean_free_path_along_best_axis_1e-16_ohm_m2": 11.7, "resistivity_times_mean_free_path_along_worst_axis_1e-16_ohm_m2": 14.8}, "ground_state": {"method": "r²SCAN", "program": "dft", "energy_above_hull_meV_per_atom": 65, "magnetic_order": "none"}, "notes_on_the_results": {"notes": ["The plasma frequency is 5.42 eV in the ab plane and 6.10 along c, with a root mean square of 5.65. On their own k-mesh, these sums have 0.42 states per eV and atom at the Fermi level.", "The resistivity times λ is 14.8 × 10⁻¹⁶ Ω m² in the ab plane and 11.7 along c, with a harmonic mean of 13.6."]}, "run_times": {"this_property": ["r²SCAN single point with band energies, 6 runs (4 atoms, 432 k-points): from 9 s (bands at 90 k-points) to 17 s (bands at 320 k-points) on 4 vCPUs (AMD EPYC), summing to 83 s.", "r²SCAN single point with band energies (4 atoms, 432 k-points, bands at 1,320 k-points): 10 s on 16 vCPUs (AMD EPYC).", "BoltzTraP2, band interpolation and Boltzmann transport, 4 runs (4 atoms): from 11 s (4 bands, 90 irreducible k-points) to 17 s (4 bands, 1,320 irreducible k-points) on 4 vCPUs, summing to 50 s.", "Together these used 12 vCPU-minutes."]}}